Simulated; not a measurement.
{"formula": "C7H5FO2", "space_group": "P2_1/c", "property": "electric field gradients and quadrupole couplings", "method": {"name": "r²SCAN+rVV10", "program": "dft", "known_error": "In our tests on 74 crystals, 83 quadrupole couplings of various elements lay typically 10% from the measured ones, and within 25% four times in five, though small ones can be far off."}, "notes": ["The gradients are for atoms at rest. Vzz is the tensor's principal value of largest size. A coupling is the size of eQVzz/h, for the isotope's tabulated quadrupole moment Q (Stone, IAEA, INDC(NDS)-0833, 2021). A site's number counts its element's sites in the structure's order.", "Our tests had no ²H. Where water or a CH₃, NH₃ or NH₄ group turns, a measured coupling is an average, and can be far smaller.", "The remaining notes are on the crystal's structure and ground state.", "In a crystal of molecules, the gap in r²SCAN+rVV10 was typically 35 to 45% narrower than by G₀W₀ in our tests."], "caution": "Some of these results are doubtful; see the notes after them.", "values": {"sites": {"C1": {"Vzz_1e21_V_per_m2": 2.44, "asymmetry": 0.23}, "C2": {"Vzz_1e21_V_per_m2": 3.54, "asymmetry": 0.13}, "C3": {"Vzz_1e21_V_per_m2": -4.72, "asymmetry": 0.68}, "C4": {"Vzz_1e21_V_per_m2": 1.68, "asymmetry": 0.86}, "C5": {"Vzz_1e21_V_per_m2": 2.32, "asymmetry": 0.24}, "C6": {"Vzz_1e21_V_per_m2": 3.74, "asymmetry": 0.84}, "C7": {"Vzz_1e21_V_per_m2": 3.3, "asymmetry": 0.04}, "H1": {"Vzz_1e21_V_per_m2": 2.85, "asymmetry": 0.06, "isotope": "2H", "quadrupole_coupling_size_MHz": 0.197, "highest_NQR_line_MHz": 0.151}, "H2": {"Vzz_1e21_V_per_m2": 2.82, "asymmetry": 0.05, "isotope": "2H", "quadrupole_coupling_size_MHz": 0.195, "highest_NQR_line_MHz": 0.149}, "H3": {"Vzz_1e21_V_per_m2": 2.15, "asymmetry": 0.18, "isotope": "2H", "quadrupole_coupling_size_MHz": 0.149, "highest_NQR_line_MHz": 0.118}, "H4": {"Vzz_1e21_V_per_m2": 2.89, "asymmetry": 0.07, "isotope": "2H", "quadrupole_coupling_size_MHz": 0.199, "highest_NQR_line_MHz": 0.153}, "H5": {"Vzz_1e21_V_per_m2": 2.89, "asymmetry": 0.04, "isotope": "2H", "quadrupole_coupling_size_MHz": 0.2, "highest_NQR_line_MHz": 0.152}, "O1": {"Vzz_1e21_V_per_m2": 12.5, "asymmetry": 0.13, "Vzz_axis": "at 46° to the line to its nearest atom, an H", "isotope": "17O", "quadrupole_coupling_size_MHz": 7.74, "highest_NQR_line_MHz": 2.32}, "O2": {"Vzz_1e21_V_per_m2": -12.5, "asymmetry": 0.47, "Vzz_axis": "at 86° to its shortest bond (to C)", "isotope": "17O", "quadrupole_coupling_size_MHz": 7.76, "highest_NQR_line_MHz": 2.24}, "F": {"Vzz_1e21_V_per_m2": 26.9, "asymmetry": 0.21}}}, "structure": {"cell": {"a": 3.625, "b": 6.093, "c": 26.674, "beta": 91.73}, "sites": [["C", "4e", 0.0946, 0.1715, 0.1292], ["C", "4e", 0.1655, 0.0336, 0.0893], ["C", "4e", 0.182, 0.0973, 0.177], ["C", "4e", 0.323, 0.6727, 0.5979], ["C", "4e", 0.3387, 0.606, 0.687], ["C", "4e", 0.403, 0.682, 0.0555], ["C", "4e", 0.4101, 0.7414, 0.6468], ["H", "4e", 0.0292, 0.6687, 0.8769], ["H", "4e", 0.1004, 0.0855, 0.0513], ["H", "4e", 0.3467, 0.6441, 0.9841], ["H", "4e", 0.402, 0.655, 0.7253], ["H", "4e", 0.4659, 0.0987, 0.347], ["O", "4e", 0.2783, 0.7511, 0.0116], ["O", "4e", 0.4241, 0.0082, 0.4388], ["F", "4e", 0.1089, 0.2298, 0.2161]], "relaxed_in": "r²SCAN+rVV10", "starting_structure": "a measured one from the Crystallography Open Database"}, "ground_state": {"method": "r²SCAN+rVV10", "program": "dft", "energy_above_hull_meV_per_atom": 224, "magnetic_order": "none"}, "notes_on_the_results": {"notes": ["By Löwdin's projections, O1's p orbital along the axis of Vzz holds 1.37 electrons, and the two across it 1.73 each on average; O2's p orbital along the axis of Vzz holds 1.80 electrons, and the two across it 1.50 each on average. These counts move charge from anions to cations, so they compare only between sites with like neighbours, and to about 0.03 electron. In our tests such counts followed large changes of a gradient, but not always those of about 10%.", "Where the asymmetry is near 1, Vzz's sign and axis say little."]}, "run_times": {"this_property": ["r²SCAN+rVV10 single point with electric field gradients (60 atoms, 64 k-points): 14 s on 16 vCPUs (AMD EPYC).", "r²SCAN+rVV10 single point (60 atoms, 64 k-points): 26 s on 16 vCPUs (AMD EPYC).", "Together these used 11 vCPU-minutes."]}}